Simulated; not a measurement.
{"formula": "Cu3AsS4", "space_group": "Pmn2_1", "property": "second-order optical susceptibility", "method": {"name": "r²SCAN perturbation theory to third order, for the electrons at low frequency with the ions held", "program": "The DFT code, with our own scripts for the figures over directions", "known_error": "The error of these figures isn't known, since our tests against measurement counted no such run."}, "notes": ["The response has local fields but no excitons, and keeps r²SCAN's own gap, which is about 0.2 eV on its k-mesh, though a mesh can miss the band edges.", "Copper's filled 3d levels lie too high in r²SCAN, which often makes the gap far too narrow, so the electrons' response may be several times too large.", "The remaining notes are on the crystal's structure and ground state.", "r²SCAN puts Cu's and Ag's filled d levels too high, so such a compound's gap is typically 0.6 to 1.1 eV too narrow, and can close."], "caution": "Some of these results are doubtful; see the notes after them.", "structure": {"cell": {"a": 7.373, "b": 6.407, "c": 6.127}, "sites": [["Cu", "2a", 0, 0.1595, 0], ["Cu", "4b", 0.2494, 0.3285, 0.5047], ["As", "2a", 0, 0.83, 0.498], ["S", "2a", 0, 0.1575, 0.3719], ["S", "2a", 0, 0.8268, 0.8646], ["S", "4b", 0.2489, 0.6626, 0.3747]], "relaxed_in": "r²SCAN", "starting_structure": "a measured one from the Crystallography Open Database"}, "values": {"powder_d_pm_per_V": null, "largest_d_with_pump_and_harmonic_polarised_alike_pm_per_V": null}, "ground_state": {"method": "r²SCAN", "program": "dft", "energy_above_hull_meV_per_atom": 24, "magnetic_order": "none"}, "notes_on_the_results": {"notes": ["This run failed a check, so its figures are only in these notes, as calculated, and aren't given as values. In r²SCAN the gap is only 0.16 eV, under our limit of 0.3 eV, below which a response of third order may be far off. In r²SCAN the least direct gap is only 0.16 eV, under our limit of 0.7 eV, below which a response of third order depends strongly on the gap, and may not be converged.", "d = χ⁽²⁾/2 in pm/V, with x, y and z along a, b and c: d₃₃ = +937, d₃₂ = −542, d₃₁ = −428, and symmetry gives the rest.", "Kurtz and Perry's root mean square over orientations, as for a powder, is 524 pm/V. With the pump and its harmonic polarised alike, d reaches 937 pm/V, along c.", "The electrons' refractive index at low frequency is 3.865 for light polarised along a, 3.839 along b and 3.710 along c. Miller's ratio, the powder's d over the cube of the mean susceptibility of 13.5, is 0.214 pm/V. The run bounds its own numerical error at 3.58 pm/V in an entry of d."]}, "run_times": {"this_property": ["r²SCAN DFPT Raman tensors and χ⁽²⁾ with their ground state (16 atoms, 48 k-points, 1,300-point k-mesh for the density and further k-points of its own for the field's response): 63 min on 16 vCPUs (AMD EPYC)."]}}